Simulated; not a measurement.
{"formula": "Ca3Ni3In", "space_group": "Cmcm", "property": "relaxed structure and formation energy", "method": {"name": "r²SCAN", "program": "dft", "known_error": "On alloys and other crystals with few anions or none in our tests, it missed measured formation enthalpies by 0.05 eV per atom and volumes by 1.5% on average. Its competing phases and elements may have used any of our builds. Put on one zero, their energies agreed within 0.13 meV per atom in nine of ten, but about one magnetic run in fifty ended in another state."}, "notes": ["A learned potential took the relaxation's first steps, and DFT finished it. No distortion of lower symmetry was looked for, except any that an order of spins or orbitals brings, so the crystal may be unstable against one.", "The hull is built from a list of measured and predicted phases of these elements, in the same method. Most of those were relaxed by a learned potential and then loosely by DFT, which in a few left the potential's cell as it was.", "In our tests the cohesive energies of 22 transition metals missed by 0.4 eV per atom on average, and a compound carries its elements' errors in proportion.", "The states at the Fermi level are averaged over about 0.1 eV.", "A label such as Ca1 counts that element's sites, in the structure's order.", "The formation energy is relative to fcc Ca, ferromagnetic fcc Ni and tetragonal In.", "Our list of phases has no other structure of this formula, so none was compared."], "structure": {"cell": {"a": 4.265, "b": 10.434, "c": 13.269}, "sites": [["Ca", "4c", 0, 0.0002, 0.25], ["Ca", "8f", 0, 0.2857, 0.107], ["Ni", "4c", 0, 0.6844, 0.25], ["Ni", "8f", 0, 0.4218, 0.5951], ["In", "4a", 0, 0, 0]], "relaxed_in": "r²SCAN", "before_relaxation": {"source": "a calculated one from the Alexandria database", "space_group": "Cmcm", "cell": {"a": 4.248, "b": 10.55, "c": 13.472}, "sites": [["Ca", "4c", 0, 0.0034, 0.25], ["Ca", "8f", 0, 0.2876, 0.1072], ["Ni", "4c", 0, 0.6921, 0.25], ["Ni", "8f", 0, 0.4184, 0.5961], ["In", "4a", 0, 0, 0]]}}, "values": {"formation_energy_eV_per_atom": -0.209, "energy_above_hull_meV_per_atom": 57, "cohesive_energy_eV_per_atom": 3.44, "band_gap_eV": 0.0, "states_at_fermi_level_per_eV_per_atom": 0.52, "unenhanced_sommerfeld_coefficient_mJ_per_K2_per_mol_of_atoms": 1.23, "density_g_per_cm3": 4.63, "volume_Å3_per_atom": 21.09, "magnetic_order": "none", "dimensions_of_bonding": 3, "is_polar": false, "nearest_neighbours_Å": {"Ni–Ni": 2.34, "Ni–In": 2.61, "Ca–Ni": 2.87}, "neighbours": {"Ca1": "7 Ni (2 at 2.87, 4 at 3.07 and 1 at 3.29 Å), 2 In at 3.32 Å and 6 Ca (2 at 3.53 and 4 at 3.63 Å)", "Ca2": "6 Ni (1 at 3.03, 4 at 3.04 and 1 at 3.06 Å), 3 In (1 at 3.30 and 2 at 3.40 Å) and 6 Ca (1 at 3.53, 4 at 3.63 and 1 at 3.79 Å)", "Ni1": "2 Ni at 2.34 Å (123° apart) and 7 Ca (2 at 2.87, 4 at 3.04 and 1 at 3.29 Å)", "Ni2": "2 Ni at 2.34 and 3.00 Å, 2 In at 2.61 Å and 6 Ca at 3.03 to 3.07 Å", "In": "4 Ni at 2.61 Å and 8 Ca (2 at 3.30, 2 at 3.32 and 4 at 3.40 Å) [icosahedron]"}, "lowest_mixture_of_other_formulas": [{"formula": "CaNi3", "space_group": "R-3m", "share_of_atoms": 0.571, "formation_energy_eV_per_atom": -0.115, "structure_is_from": "the Materials Project"}, {"formula": "Ca2In", "space_group": "Pnma", "share_of_atoms": 0.429, "formation_energy_eV_per_atom": -0.468, "structure_is_from": "the Materials Project"}], "energy_above_that_mixture_meV_per_atom": 57}, "notes_on_the_results": {"notes": ["The relaxed crystal is itself among the listed phases, one from Alexandria.", "No lower state came from starting with parallel or opposed spins."]}, "run_times": {"relaxation_and_ground_state": ["The learned potential PET-OMat, first guess at the structure, which DFT may not use (14 atoms): 16 s on 4 vCPUs (AMD EPYC).", "r²SCAN single point, 3 runs (14 atoms): from 19 s (128 k-points, light settings) to 37 s (40 k-points, spin-polarised) on 4 vCPUs (AMD EPYC), summing to 80 s.", "r²SCAN single point, 9 runs: from 11 s (14 atoms, 120 k-points, spin-polarised, light settings) to 27 s (28 atoms, 64 k-points, spin-polarised, light settings) on 16 vCPUs (AMD EPYC), summing to 2.6 min.", "r²SCAN relaxation (14 atoms, 180 k-points, 4 steps): 16 s on 16 vCPUs (AMD EPYC).", "r²SCAN single point with band energies (14 atoms, 160 k-points, bands at 147 k-points): 26 s on 16 vCPUs (AMD EPYC).", "Together these used 59 vCPU-minutes."]}}